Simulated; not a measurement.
{"formula": "Pd3S", "space_group": "Cmcm", "property": "surface energy and work function", "of": {"face": "(1 1 0)", "termination": "Pd, with S at 0.66 Å, Pd at 1.34 Å and 2 Pd at 1.99 Å beneath it as cut"}, "method": {"name": "r²SCAN on a slab", "program": "dft", "known_error": "In our r²SCAN tests, work functions were 0.2 eV too low on average and up to 0.7 (37 faces of 16 crystals), and five elements' mean surface energies within 21% of measurement; compounds' are untested."}, "notes": ["The surface stress is rough: in our test on one face of a metal, it went from 0.8 to 1.9 N/m with the mesh and the thickness.", "The cut breaks 27.4 Pd–Pd (2.80 to 2.86 Å) and 6.9 Pd–S (2.34 Å) bonds per nm², for the two new faces together.", "The slab is bare and stoichiometric. A learned potential (PET-OMat) chose its cut and starting positions, from which r²SCAN relaxed it. A reconstruction may have been missed, and no other thickness was tried."], "values": {"surface_energy_J_per_m2": 1.12, "work_function_eV": 4.79, "tensile_surface_stress_averaged_over_directions_N_per_m": 1.3, "outer_atoms_move_out_from_slab_middle_A": {"Pd": -0.16}}, "structure": {"cell": {"a": 7.357, "b": 5.352, "c": 6.411}, "sites": [["Pd", "4a", 0, 0, 0], ["Pd", "8g", 0.1942, 0.3452, 0.25], ["S", "4c", 0, 0.6919, 0.25]], "relaxed_in": "r²SCAN", "starting_structure": "a calculated one from the Materials Project", "slab": {"atoms": 24, "thickness_A": 13.0, "surface_cell": {"a": 4.55, "b": 6.41, "gamma": 90.0}}}, "ground_state": {"method": "r²SCAN", "program": "dft", "energy_above_hull_meV_per_atom": 0, "magnetic_order": "none"}, "run_times": {"this_property": ["The learned potential PET-OMat, first guess at the structure, which DFT may not use (8 atoms): 11 s on 4 vCPUs (AMD EPYC).", "The learned potential PET-OMat, screening and relaxations of candidate slabs, 3 runs (at most 112 atoms): from 49 s (1 face) to 4.5 min (14 faces) on 16 vCPUs (Intel Xeon), summing to 6.1 min.", "r²SCAN relaxation in a fixed cell, 4 runs (cell with vacuum): from 42 s (16 atoms, 64 k-points, 5 steps) to 5.8 min (32 atoms, 32 k-points, 4 steps) on 16 vCPUs, summing to 12 min.", "r²SCAN single point, 8 runs: from 16 s (8 atoms, 1,584 k-points) to 2.3 min (32 atoms, 84 k-points, cell with vacuum) on 16 vCPUs, summing to 6.8 min.", "Together these used 6.7 vCPU-hours.", "These runs were for 4 cuts of its faces together."]}}